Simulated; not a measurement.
{"formula": "Na2Lu3(TeO3)4I3", "space_group": "P2/c", "property": "electric field gradients and quadrupole couplings", "method": {"name": "r²SCAN", "program": "dft", "known_error": "In our tests on 74 crystals, 83 quadrupole couplings of various elements lay typically 10% from the measured ones, and within 25% four times in five, though small ones can be far off."}, "notes": ["The gradients are for atoms at rest. Vzz is the tensor's principal value of largest size. A coupling is the size of eQVzz/h, for the isotope's tabulated quadrupole moment Q (Stone, IAEA, INDC(NDS)-0833, 2021). A site's number counts its element's sites in the structure's order.", "Spin–orbit coupling is left out, which can move the gradients at and beside Lu, Te and I. In our tests it moved some heavy elements' by next to nothing, and Bi's in Bi₂Se₃ by over half.", "The remaining notes are on the crystal's structure and ground state.", "The gap in r²SCAN is typically 20 to 30% too narrow, by our tests.", "With spin–orbit coupling a gap in r²SCAN is usually too narrow, so it needn't be nearer the real one than the gap without."], "caution": "Some of these results are doubtful; see the notes after them.", "structure": {"cell": {"a": 9.256, "b": 5.529, "c": 16.646, "beta": 89.95}, "sites": [["Na", "4g", 0.2965, 0.2349, 0.0877], ["Lu", "2e", 0, 0.2531, 0.25], ["Lu", "4g", 0.0009, 0.2471, 0.9154], ["Te", "4g", 0.2443, 0.2107, 0.434], ["Te", "4g", 0.2479, 0.2936, 0.7324], ["I", "2f", 0.5, 0.2422, 0.25], ["I", "4g", 0.4963, 0.2555, 0.9173], ["O", "4g", 0.1195, 0.0819, 0.3549], ["O", "4g", 0.1266, 0.4239, 0.8137], ["O", "4g", 0.1266, 0.4551, 0.4785], ["O", "4g", 0.1334, 0.043, 0.6877], ["O", "4g", 0.1526, 0.0083, 0.0068], ["O", "4g", 0.157, 0.4916, 0.1587]], "relaxed_in": "r²SCAN", "starting_structure": "a calculated one from the Materials Project"}, "values": {"sites": {"Na": {"Vzz_1e21_V_per_m2": -1.29, "asymmetry": 0.82, "isotope": "23Na", "quadrupole_coupling_size_MHz": 3.26, "highest_NQR_line_MHz": 1.8}, "Lu1": {"Vzz_1e21_V_per_m2": 14.7, "asymmetry": 0.28, "isotope": "175Lu", "quadrupole_coupling_size_MHz": 1238, "highest_NQR_line_MHz": 263}, "Lu2": {"Vzz_1e21_V_per_m2": 10.7, "asymmetry": 0.28, "isotope": "175Lu", "quadrupole_coupling_size_MHz": 900, "highest_NQR_line_MHz": 191}, "Te1": {"Vzz_1e21_V_per_m2": -46.6, "asymmetry": 0.22}, "Te2": {"Vzz_1e21_V_per_m2": -46.0, "asymmetry": 0.17}, "I1": {"Vzz_1e21_V_per_m2": 13.0, "asymmetry": 0.63, "Vzz_axis": "along a", "isotope": "127I", "quadrupole_coupling_size_MHz": 216, "highest_NQR_line_MHz": 60.7}, "I2": {"Vzz_1e21_V_per_m2": 14.8, "asymmetry": 0.37, "Vzz_axis": "at 63° to its shortest bond (to Na)", "isotope": "127I", "quadrupole_coupling_size_MHz": 247, "highest_NQR_line_MHz": 72.2}, "O1": {"Vzz_1e21_V_per_m2": 9.2, "asymmetry": 0.23, "isotope": "17O", "quadrupole_coupling_size_MHz": 5.7, "highest_NQR_line_MHz": 1.69}, "O2": {"Vzz_1e21_V_per_m2": 9.48, "asymmetry": 0.28, "isotope": "17O", "quadrupole_coupling_size_MHz": 5.87, "highest_NQR_line_MHz": 1.73}, "O3": {"Vzz_1e21_V_per_m2": 9.42, "asymmetry": 0.26, "isotope": "17O", "quadrupole_coupling_size_MHz": 5.83, "highest_NQR_line_MHz": 1.73}, "O4": {"Vzz_1e21_V_per_m2": 9.47, "asymmetry": 0.28, "isotope": "17O", "quadrupole_coupling_size_MHz": 5.86, "highest_NQR_line_MHz": 1.73}, "O5": {"Vzz_1e21_V_per_m2": 10.6, "asymmetry": 0.3, "isotope": "17O", "quadrupole_coupling_size_MHz": 6.59, "highest_NQR_line_MHz": 1.94}, "O6": {"Vzz_1e21_V_per_m2": 10.8, "asymmetry": 0.33, "isotope": "17O", "quadrupole_coupling_size_MHz": 6.7, "highest_NQR_line_MHz": 1.97}}}, "ground_state": {"method": "r²SCAN", "program": "dft", "energy_above_hull_meV_per_atom": 0, "magnetic_order": "none"}, "notes_on_the_results": {"notes": ["By Löwdin's projections, I1's p orbital along the axis of Vzz holds 1.82 electrons, and the two across it 1.88 each on average; I2's p orbital along the axis of Vzz holds 1.80 electrons, and the two across it 1.87 each on average. These counts move charge from anions to cations, so they compare only between sites with like neighbours, and to about 0.03 electron. In our tests an imbalance of under 0.2 electron followed the gradient poorly.", "Where the asymmetry is near 1, Vzz's sign and axis say little.", "The remaining notes are on the crystal's structure and ground state.", "The ground state's band edges weren't searched for again with spin–orbit coupling, so its gap with that may be too wide."]}, "run_times": {"this_property": ["r²SCAN single point with electric field gradients (48 atoms, 60 k-points): 45 s on 16 vCPUs (AMD EPYC).", "r²SCAN single point (48 atoms, 60 k-points): 52 s on 16 vCPUs (AMD EPYC).", "Together these used 26 vCPU-minutes."]}}